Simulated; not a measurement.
{"formula": "CoAm2O4", "space_group": "P-1", "property": "magnetic ground state among collinear orders", "method": {"name": "r²SCAN+U (U = 2.3 eV on Co)", "program": "dft", "known_error": "On oxides and halides with a U in our tests, it told rightly whether a magnet has a net moment or is an antiferromagnet in 158 of 184, missed measured ordered moments by 0.3 μB on average, and gave an order to 10 of 11 that really have none."}, "notes": ["The moments are spins alone, and a site's is that within a sphere whose radius is about 0.4 of its atom's shortest bond.", "A label such as Co1 counts that element's sites, in the structure's order.", "The values with spin–orbit coupling rest on a further run, with no atom moved and the spins started along c. All the others leave it out.", "The polarisation is averaged over about 0.1 eV.", "Moments that are too large can reverse the polarisation's sign, as they do in iron.", "The crystal's structure is within 0.1 Å of space group C2/m.", "Nearly all the compounds of Am from which the hull is built are copies of like elements' compounds, so a missing competing phase is likelier than usual.", "A partly filled 5f shell has several states in r²SCAN, and a calculation can end in one that is up to 0.1 eV per atom above the lowest, with another gap and another ranking of the magnetic orders. In our tests against measurement, r²SCAN bound trivalent americium too weakly, by about 0.8 eV for each Am atom, and tetravalent by 0.4. So it can make americium divalent where it really isn't.", "The moments on americium are the spins alone, without the orbital moment. In trivalent americium, the usual kind, the orbital moment cancels the spin, so americium may really have no moment.", "With a U, an order of the d orbitals can distort a crystal far more than it really does."], "caution": "Some of these results are doubtful; see the notes after them.", "structure": {"cell": {"a": 3.865, "b": 6.822, "c": 7.583, "alpha": 106.12, "beta": 90.31, "gamma": 106.42}, "sites": [["Co", "1a", 0, 0, 0], ["Co", "1b", 0, 0, 0.5], ["Am", "2i", 0.3528, 0.7038, 0.1739], ["Am", "2i", 0.3626, 0.7297, 0.6794], ["O", "1d", 0.5, 0, 0], ["O", "1f", 0.5, 0, 0.5], ["O", "2i", 0.033, 0.0634, 0.266], ["O", "2i", 0.1711, 0.3618, 0.6324], ["O", "2i", 0.1768, 0.3482, 0.0402]], "relaxed_in": "r²SCAN+U (U = 2.3 eV on Co)", "starting_structure": "a guess, made by putting other elements into another crystal's structure, with its cell estimated from like compounds, by learned potentials and a fit to DFT's volumes"}, "values": {"magnetic_order": "ferrimagnetic", "kind_of_order_is_decided_in_this_method": true, "net_moment_μB_per_formula_unit": 9.41, "magnetisation_T": 1.2, "site_moments_μB": {"Co1": -2.37, "Co2": -2.39, "Am1": 5.36, "Am2": 5.53, "O1": -0.08, "O2": -0.11, "O3": -0.09, "O5": -0.12, "O4": -0.1}, "spin_polarisation_at_fermi_level_percent": 83, "with_spin_orbit": {"sizes_of_spin_moments_μB": {"Co": 2.39, "Am": {"from": 5.17, "to": 5.33}}, "net_spin_moment_μB_per_formula_unit": 9.03}, "without_it_on_the_same_k_points": {"sizes_of_spin_moments_μB": {"Co": 2.37, "Am": {"from": 5.36, "to": 5.53}}, "net_spin_moment_μB_per_formula_unit": 9.43}, "list_of_orders": [{"order": "the ground state's order (spins opposed in all of the Am2–Co2 pairs at 3.17 Å, all of the Am2–Co1 pairs at 3.20 Å, all of the Am1–Co1 pairs at 3.27 Å, none of the Co1–Co2 pairs at 3.79 Å, all of the Am1–Co1 pairs at 4.41 Å and all of the Am2–Co2 pairs at 4.57 Å)", "energy_meV_per_magnetic_atom": -14.5}, {"order": "spins opposed in all of the Am2–Co2 pairs at 3.17 Å, all of the Am2–Co1 pairs at 3.20 Å, none of the Am1–Co1 pairs at 3.27 Å, none of the Co1–Co2 pairs at 3.79 Å, none of the Am1–Co1 pairs at 4.41 Å and all of the Am2–Co2 pairs at 4.57 Å", "energy_meV_per_magnetic_atom": -6.4}, {"order": "parallel spins", "energy_meV_per_magnetic_atom": 0}]}, "ground_state": {"method": "r²SCAN+U", "program": "dft", "energy_above_hull_meV_per_atom": 188}, "notes_on_the_results": {"notes": ["By their coarse meshes of k-points, the list's energies can be several meV off.", "The crystal's relaxation began in space group C2/m with 14 atoms in the primitive cell, and didn't keep that symmetry.", "Two compounds that might be among its lowest competing phases, Co₅Am₆O₁₅ (structure by analogy, space group R32, with 26 atoms in its primitive cell) and Co₃Am₄O₁₀ (structure by analogy, space group P2_1/c, with 68 atoms in its primitive cell), went uncalculated, so the energy above the hull may be too low.", "Another structure of this formula, one built by analogy in space group P2_1/c, lies 39 meV per atom below the crystal.", "The lowest calculated mixture of competing phases rests on the fitted energy of Co, with which that metal's compounds are usually off by 0.1 eV for each of its atoms, and seldom by over 0.3. Alloys and other metal-rich compounds of Co are left out in r²SCAN+U, and one of them might lower the mixture.", "Spins are opposed in all of the Am2–Co2 pairs at 3.17 Å and in all at 3.19 Å. The pairs that O bridges at over 140° are Co–O–Co at 3.79 Å (156°) and 3.87 Å (180°), all parallel; Am–O–Co at 4.41 Å (162°) and 4.57 Å (163°), all opposed; and Am–O–Am at 5.05 to 5.43 Å (157 to 180°), all parallel.", "This is the lowest state found from 50 collinear starts. The list's distances and energies, per Co or Am atom, are from rougher runs with fewer k-points, on one structure close to the final one. With the two compared states relaxed and with the full k-points, this state lies 13.6 meV per Co or Am atom below parallel spins. The list leaves out further states, from +2.9 up.", "The electrons with a U may settle in several states, and this is the lowest that a search found in this cell. The orbitals with a U have less symmetry than the starting structure, and the atoms were free to follow.", "r²SCAN puts the filled 5f levels of americium too high and the empty ones too low, which can close a gap, and then makes its magnetic order and spin polarisation unreliable.", "The crystal comes out as a metal with its U, which suits insulators: a U favours moments, and an order of charges or orbitals that would open a gap can be missed.", "Spin–orbit coupling takes the ground state's density of states at the Fermi level from 0.40 to 0.63 per eV per atom. So large a change may come from a sharp peak, and is then unreliable."]}}